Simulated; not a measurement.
{"formula": "Ge(NH2)2F2", "space_group": "C2/m", "property": "band gap", "method": {"name": "HSE06, without phonons or spin–orbit coupling, but for the values that name the coupling", "program": "dft"}, "notes": ["Coordinates of k are in the reciprocal axes of the conventional cell."], "values": {"band_gap_eV": 5.75, "gap_type": "indirect", "valence_top_at": "zone-boundary point k = (1, 0, 0)", "conduction_bottom_at": "Γ", "least_direct_gap_eV": 5.8, "least_direct_gap_at": "Γ", "band_gap_with_spin_orbit_eV": 5.75}, "structure": {"cell": {"a": 10.311, "b": 2.967, "c": 4.879, "beta": 105.76}, "sites": [["Ge", "2a", 0, 0, 0], ["N", "4i", 0.3957, 0, 0.7788], ["H", "4i", 0.2979, 0, 0.7885], ["H", "4i", 0.3963, 0, 0.5702], ["F", "4i", 0.1136, 0, 0.7675]], "relaxed_in": "r²SCAN+rVV10", "starting_structure": "a calculated one, made by putting other elements into a structure from the Materials Project or the Crystallography Open Database and relaxing it with the learned potential PET-OMat"}, "ground_state": {"method": "r²SCAN+rVV10", "program": "dft", "energy_above_hull_meV_per_atom": 0, "band_gap_eV": 4.69, "magnetic_order": "none"}, "notes_on_the_results": {"notes": ["Spin–orbit coupling doesn't change the gap in r²SCAN on this structure, and so is taken not to change HSE06's."], "on_the_method": {"known_error": "In our tests on ten ionic halides to which it gave 4 to 6 eV, HSE06 was 1.1 to 2.6 eV narrower than the measured band gap."}}, "run_times": {"this_property": ["HSE06 single point with band energies (9 atoms, 80 k-points, bands at 2 k-points): 9 s on 16 vCPUs (Intel Xeon).", "r²SCAN single point, 2 runs (9 atoms): 7 s (135 k-points) and 8 s (540 k-points) on 4 vCPUs (Intel Xeon).", "r²SCAN single point with band energies, 2 runs (9 atoms, 135 k-points): 4 s (bands at 10 k-points) and 11 s (bands at 241 k-points) on 4 vCPUs (Intel Xeon).", "r²SCAN+SOC single point with band energies (9 atoms, 135 k-points, with a search for the band edges over many further k-points): 6 s on 16 vCPUs (Intel Xeon).", "Together these used 6.0 vCPU-minutes.", "Of these, the runs added for a study of the band edges with spin–orbit coupling (methods run: r²SCAN, r²SCAN+SOC) used 3.6 vCPU-minutes.", "A calculation may also rest on runs that weren't added for it."]}}